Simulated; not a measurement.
{"film": "amorphous In–Ga–Zn oxide (In:Ga:Zn = 1:1:2)", "defect": "one added H", "method": "Plane-wave PAW DFT in VASP 6.6.1, with the potentials In_d, Ga_d_GW, Zn, O and H, at 450 eV, in a periodic amorphous cell of about 72 metal atoms, made self-consistent at the one k-point (¼, ¼, ¼). Each run begins with a rough one in PBEsol, which in a charged cell gives a BRMIX warning, as it starts from neutral atoms. Every run is a single point at a structure that r²SCAN relaxed in our DFT code, in a cell that a learned potential had quenched. A defect's structure is a minimum from a search about one site. It needn't be the lowest there, nor its charge the stable one. The cell has one defect for about 100 O, and a uniform background cancels any charge. Its O are matched to the perfect film's by the least movement, which also names any vacant site, and a distance from the defect is from the nearest of that site and its H. r²SCAN and LAK are meta-GGAs, and HSE06 is a screened hybrid. A shift is a core electron's binding energy, as XPS sees it, less its element's mean in the perfect cell. An initial-state shift has no hole, and is that of the depth of r²SCAN's 1s level, for the metals too. A shift with the hole comes from the cost in total energy of taking an electron from one atom's O 1s, In 3d, Ga 2p or Zn 2p shell and out of the cell, while the valence electrons relax, without spin, and the atoms and the other core electrons are held. That cost less the 1s level's depth is set against its mean over eight O, or two atoms of that metal, drawn at random from the perfect cell, and the difference is added to the initial-state shift. A defect's cell is aligned with the perfect one on the levels of the half of the atoms that lie furthest from the defect. The atoms described are any hydroxyl's O, the nearest metal to any H on metal and, where electrons are trapped, the nearby metal or pair of metals whose spheres gain most s electrons in r²SCAN. Beside an H, those must also match the metals that hold the electrons in our DFT code. If that leaves no O or no metal, the most changed one is added, which is that within 4 Å whose 1s level the defect moves most, up or down. In, Ga and Zn count as bonded to O within 2.65, 2.35 and 2.5 Å, and to H within 2.45, 2.2 and 2.25, and H to O within 1.3.", "film's_making": "The film is modelled by 8 cubic, periodic and stoichiometric cells of 162 atoms, with no surface and no hydrogen of their own. A learned potential cooled each from a melt, at 30 K/ps from 1,900 to 700 K, at no pressure. Most compositions were cooled more slowly, but those like this one then tend to crystallise. r²SCAN relaxed the cells to zero pressure, though a cube keeps a shear stress of about 1 GPa, and aged them: it put a vacancy (neutral, and +2) or a proton at each O, or a hydride beside each metal atom, relaxed, undid that and relaxed again, and kept any form that was over 0.04 eV lower with no O–O or metal–metal bond. A wider search can still find lower ones. A sputtered or ALD film isn't made so, and its structure may differ.", "known_errors": "An initial-state shift can have the wrong sign beside a defect: in our first 450 or so defects, r²SCAN's hole added 0.4 to 1.0 eV at a hydroxyl, and took 0.3 to 1.0 eV from a metal with trapped electrons, 0.2 ± 0.1 from a hydride's metal and 0.1 ± 0.2 from an O beside a vacancy. Beside a charged defect that was alone, with no free carriers, the shifts would be roughly 0.2 eV higher for each positive charge and lower for each negative one, which can be 100% of them, and that isn't added. The few drawn atoms leave the zero of the shifts with a hole unsure by about 0.04 eV, or 8% of a shift of 0.5 eV. In five defects' cells, a cutoff of 600 eV or four k-points moved r²SCAN's shifts by at most 0.01 eV, or 2% of their mean size. Between gases, such shifts were within about 5% of those of PySCF with all electrons, though each metal had only two or three gases. No larger cell was tried, and no second code has repeated a film.", "lab_check": "Against hydroxyls' measured O 1s shifts in eight crystalline hydroxides and oxyhydroxides, r²SCAN's were 14% (0.16 eV) off on average, mostly too small, which passes our bar of 25%. LAK's and HSE06's were 12% off. In amorphous InGaZnO₄, ZnGa₂O₄ and ZnAl₂O₄, seven separations of O 1s from a metal's line, less the same in that metal's own oxide, were 92% (0.23 eV) off in r²SCAN, which misses that bar, though the sources themselves scatter by 0.1 to 0.3 eV. The shifts of metal–metal bonds in GaSe and InSe had the right sign and were 33% too small, but are too few for a test. No shift at a vacancy or a hydride was checked.", "series": "XPS shifts: added H atoms in amorphous In–Ga–Zn oxide (In:Ga:Zn = 1:1:2)", "cell": {"name": "cell 5, site 81", "atoms_with_no_defect": "In18 Ga18 Zn36 O90", "side_Å": 12.83, "film's_density_g/cm³": 5.67}, "charge": "−1", "hydrogen_is": "a hydroxyl", "atoms_within_4_Å_of_the_defect_or_described_below,_by_their_numbers_in_this_cell,_xyz_in_Å": "H 162: 0.00 0.00 0.00; O 94: 0.55 -0.78 0.29; O 160: -0.57 1.37 -0.74; Zn 70: 1.43 -0.34 1.92; Zn 58: -0.37 -2.36 -0.59; Zn 65: 1.01 1.51 -1.85; O 161: 0.07 1.14 2.42; Zn 38: 2.13 -1.19 -1.17; In 8: -0.44 2.58 1.06; O 157: 0.48 -1.80 -2.20; O 81: 2.69 0.76 -1.10; Zn 54: -0.62 -0.56 -3.18; Zn 55: -2.24 1.77 -1.65; O 117: -1.99 -2.67 0.39; O 86: 1.45 3.07 0.28; Ga 18: 3.02 2.12 0.49; O 92: 3.35 0.67 1.68; O 135: -2.38 0.23 -3.04; O 144: 0.33 1.05 -3.75; Ga 19: 3.17 -2.88 0.33", "about_this_form": ["In r²SCAN this form's highest filled level lies over the conduction edge or within 0.3 eV of it, so in a larger cell the band may take its electrons.", "Its H is bonded as at charge +1, and metals nearby trap the two further electrons. Except in Ga-rich films with no In, such forms nearly always lie over their site's form at +1 in HSE06, even with the Fermi level at the conduction edge."], "atoms": [{"line": "O 1s of atom 94", "is": "a hydroxyl's O", "neighbours_(and_how_many_O_each_metal_has)": "Zn at 1.90 Å (4 O), Zn at 2.03 Å (4 O), Zn at 2.19 Å (4 O); H at 1.001 Å", "from_the_defect_Å": 1.0, "in_the_perfect_film": "Ga at 1.87 Å (4 O), Zn at 1.92 Å (4 O), Zn at 2.05 Å (4 O), Zn at 2.13 Å (4 O)", "moved_from_there_Å": 1.35, "initial-state_shift_in_r²SCAN_eV": 0.04, "of_which_the_change_from_the_perfect_film_eV": -0.35, "shift_with_the_hole_eV": {"r²SCAN": 0.48, "LAK": 0.52, "HSE06": 0.41}}, {"line": "Ga 2p of atom 19", "is": "a metal with a share of the trapped electrons", "neighbours": "O at 1.94, 1.98 and 2.00 Å; nearest metal Zn at 2.49 Å", "from_the_defect_Å": 4.29, "in_the_perfect_film": "O at 1.84, 1.87, 1.87 and 1.89 Å; nearest metal Zn at 2.83 Å", "moved_from_there_Å": 0.26, "s_electrons_gained_in_r²SCAN": 0.18, "initial-state_shift_in_r²SCAN_eV": 0.0, "of_which_the_change_from_the_perfect_film_eV": -0.18, "shift_with_the_hole_eV": {"r²SCAN": -0.69, "LAK": -0.7, "HSE06": -0.79}}], "other_atoms_within_4_Å": {"columns": "the atom (and its neighbours), its distance from the defect in Å, its initial-state shift in r²SCAN, and the change in that from the perfect film, in eV", "rows": ["O 160 (InZn2) 1.67 -0.56 0.19", "Zn 70 (4 O) 2.41 0.19 0.06", "Zn 58 (4 O) 2.46 -0.31 -0.28", "Zn 65 (4 O) 2.59 0.24 0.06", "O 161 (InGaZn) 2.68 -0.51 -0.26", "Zn 38 (4 O) 2.71 0.10 0.01", "In 8 (5 O) 2.83 -0.11 0.00", "O 157 (Zn4) 2.88 -0.19 -0.24", "O 81 (InGaZn2) 3.01 0.33 -0.11", "Zn 54 (4 O) 3.29 -0.10 0.10", "Zn 55 (4 O) 3.30 -0.46 0.13", "O 117 (InGaZn) 3.35 -0.33 -0.16", "O 86 (In2GaZn) 3.41 -0.19 -0.04", "Ga 18 (5 O) 3.72 0.43 0.01", "O 92 (InGaZn2) 3.81 0.79 0.07", "O 135 (In2Zn2) 3.86 0.16 0.04", "O 144 (InZn3) 3.91 -0.26 0.02"]}, "initial-state_shifts_in_r²SCAN_of_the_cell's_89_O_other_than_a_hydroxyl's": {"mean_change_from_the_perfect_film_of_the_9_within_4_Å_eV": -0.05, "greatest_eV": {"here": 0.79, "at_the_same_sites_in_the_perfect_film": 0.72}, "number_over_+0.8_eV": {"here": 0, "at_the_same_sites_in_the_perfect_film": 0}}, "rough_addition_to_the_shifts_beside_the_defect_if_it_were_alone,_with_no_background_or_free_carriers,_as_a_point_charge_in_the_film's_calculated_static_permittivity_eV": -0.23, "mean_seconds_for_one_hole_on_16_vCPUs,_with_the_last_two_starting_from_r²SCAN's_orbitals": {"the start in PBEsol": 256, "r²SCAN": 449, "LAK": 489, "HSE06": 2692}, "run_times": ["r²SCAN ground state, with core levels and field gradients, in VASP, 2 runs (162 to 163 atoms): 559 to 579 s each on 16 vCPUs (AMD EPYC, Intel Xeon).", "single points with a core hole in r²SCAN, then LAK, then HSE06, in VASP, 2 runs (163 atoms): 3,261 to 4,516 s each on 16 vCPUs (AMD EPYC, Intel Xeon).", "LAK ground state, with core levels and field gradients, in VASP (163 atoms): 851 s on 16 vCPUs (Intel Xeon).", "HSE06 ground state, with core levels and field gradients, in VASP (163 atoms): 2,200 s on 16 vCPUs (Intel Xeon)."]}